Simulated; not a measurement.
{"formula": "Na3BeAlSi2O8", "space_group": "P2_12_12", "property": "band gap under pressure", "method": {"name": "r²SCAN, from cells of slightly less and more volume with the shape and atoms relaxed, at 0 K", "program": "dft", "known_error": "In our tests of r²SCAN on nine mostly stiff crystals without moments, the gap's dE/d ln V was on average 1.0 eV from the measured one and its dE/dP 7 meV per GPa, though a soft crystal's error per GPa can be many times that."}, "notes": ["The remaining notes are on the crystal's structure and ground state.", "The gap in r²SCAN is typically 20 to 30% too narrow, by our tests."], "values": {"gap_slope_with_pressure_meV_per_GPa": 72.3, "gap_slope_with_log_volume_eV": -5.79, "least_direct_gap_slope_with_log_volume_eV": -5.79, "hydrostatic_bulk_modulus_GPa": 80.1}, "structure": {"cell": {"a": 6.843, "b": 7.173, "c": 7.282}, "sites": [["Na", "2a", 0, 0, 0.0332], ["Na", "4c", 0.2488, 0.213, 0.6765], ["Be", "2a", 0, 0, 0.4319], ["Al", "2b", 0, 0.5, 0.9648], ["Si", "4c", 0.2359, 0.8025, 0.7402], ["O", "4c", 0.0438, 0.6975, 0.8291], ["O", "4c", 0.0822, 0.1638, 0.2928], ["O", "4c", 0.174, 0.914, 0.5573], ["O", "4c", 0.2036, 0.4607, 0.1048]], "relaxed_in": "r²SCAN", "starting_structure": "a calculated one from the Materials Project"}, "ground_state": {"method": "r²SCAN", "program": "dft", "energy_above_hull_meV_per_atom": 0, "band_gap_eV": 5.08, "magnetic_order": "none"}, "notes_on_the_results": {"notes": ["With 2% less and more volume (steps of 0.02 in ln V), and the shape and atoms relaxed, the pressure changes by +1.68 and −1.52 GPa, which is a bulk modulus of 80.1 GPa. Each 1% of volume changes a by 0.32%, b by 0.33% and c by 0.35%.", "The r²SCAN gap changes by +117 meV when squeezed and by −115 meV when stretched, so dE/d ln V is −5.79 eV and dE/dP is 72.3 meV per GPa.", "The gap stays direct, so the least direct gap has nearly the same slope."]}, "run_times": {"this_property": ["r²SCAN relaxation in a fixed cell, 8 runs (30 atoms, 120 k-points): from 20 s (2 steps) to 39 s (5 steps) on 16 vCPUs (AMD EPYC), summing to 3.9 min.", "r²SCAN single point with band energies, 3 runs (30 atoms, 36 k-points, bands at 46 k-points): 14 to 15 s each on 16 vCPUs (AMD EPYC), summing to 43 s.", "Together these used 73 vCPU-minutes."]}}